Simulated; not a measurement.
{"formula": "Cu(NO3)2·6H2O", "space_group": "P-1", "property": "effective masses", "method": {"name": "r²SCAN+rVV10 without spin–orbit coupling or phonons, as the bare bands' conductivity masses, averaged over each edge's carriers at 300 K", "program": "The DFT code and BoltzTraP2 26.3.1"}, "notes": ["A carrier's mass is the harmonic mean over directions.", "The distance to the next band is the least at one k-point, among the states within 0.1 eV of the edge.", "The moments are held in their order, which a real crystal may have lost at 300 K. Another order, even of nearly the same energy, can halve or double a heavy mass.", "Values are capped at 50 mₑ. A heavier mass is only rough, and the interpolation's noise can make it far too light.", "Coordinates of k are in the reciprocal axes of the conventional cell.", "The remaining notes are on the crystal's structure and ground state.", "Without a U, the gap in r²SCAN+rVV10 of a compound with moments on an open d shell can be several times too narrow.", "r²SCAN+rVV10 can choose the wrong magnetic order, or give one to a crystal that really has none."], "caution": "Some of these results are doubtful; see the notes after them.", "structure": {"cell": {"a": 5.736, "b": 7.517, "c": 10.951, "alpha": 106.63, "beta": 94.93, "gamma": 98.7}, "sites": [["N", "2i", 0.0587, 0.2613, 0.3873], ["N", "2i", 0.2702, 0.0507, 0.1267], ["H", "2i", 0.1117, 0.7089, 0.3959], ["H", "2i", 0.1136, 0.153, 0.8839], ["H", "2i", 0.1192, 0.8793, 0.3422], ["H", "2i", 0.1686, 0.6012, 0.186], ["H", "2i", 0.2157, 0.3969, 0.1247], ["H", "2i", 0.2654, 0.5594, 0.9825], ["H", "2i", 0.3101, 0.6012, 0.643], ["H", "2i", 0.3183, 0.0168, 0.6286], ["H", "2i", 0.3619, 0.6865, 0.897], ["H", "2i", 0.3543, 0.1567, 0.5485], ["H", "2i", 0.3639, 0.0839, 0.8708], ["H", "2i", 0.4351, 0.4538, 0.3622], ["Cu", "2i", 0.3501, 0.3541, 0.7684], ["O", "2i", 0.0519, 0.7462, 0.3236], ["O", "2i", 0.1614, 0.7856, 0.6095], ["O", "2i", 0.1351, 0.4199, 0.3787], ["O", "2i", 0.1276, 0.1592, 0.1243], ["O", "2i", 0.1968, 0.8831, 0.1205], ["O", "2i", 0.1967, 0.1488, 0.3929], ["O", "2i", 0.2605, 0.5673, 0.8932], ["O", "2i", 0.2841, 0.1936, 0.8799], ["O", "2i", 0.2683, 0.5296, 0.13], ["O", "2i", 0.3976, 0.499, 0.6433], ["O", "2i", 0.415, 0.1365, 0.6288], ["O", "2i", 0.5077, 0.8921, 0.8635]], "relaxed_in": "r²SCAN+rVV10", "starting_structure": "a calculated one from the Materials Project"}, "values": {"electron_mass_mₑ": "over 50", "electron_masses_by_direction_mₑ": {"at 4° from b": 43, "at 5° from a": "over 50", "normal to the ab plane": "over 50"}, "electron_density_of_states_mass_mₑ": 19, "effective_density_of_conduction_states_at_300_K_per_cm3": 2e+21, "conduction_bottom_at": "zone-boundary point k = (0, 0.5, −0.5)", "distance_to_the_next_conduction_band_of_its_spin_eV": 1.31, "hole_mass_mₑ": "over 50", "hole_masses_by_direction_mₑ": {"along a": 20, "at 9° from b": "over 50", "normal to the ab plane": "over 50"}, "hole_density_of_states_mass_mₑ": 17, "effective_density_of_valence_states_at_300_K_per_cm3": 1.8e+21, "valence_top_at": "zone-boundary point k = (0, 0.5, 0)", "distance_to_the_next_valence_band_of_its_spin_eV": 0.66}, "ground_state": {"method": "r²SCAN+rVV10", "program": "dft", "energy_above_hull_meV_per_atom": 0, "magnetic_order": "antiferromagnetic", "kind_of_order_is_decided_in_this_method": false}, "notes_on_the_results": {"notes": ["Electrons, whose edge lies at the zone-boundary point k = (0, 0.5, −0.5): 42.8 mₑ at 4° from b, 300 at 5° from a and 4400 normal to the ab plane, with a harmonic mean of 110. Their density-of-states mass, with all bands and valleys, is 18.8 mₑ. At the edge's own wavevector, the next band of its spin lies 1.32 eV higher. Among the states within 0.1 eV of the edge, that vertical distance falls to about 1.31 eV.", "The valence band comes within 0.02 eV of its top at the zone-boundary point k = (0, 0.5, −0.5) too.", "Holes, whose edge lies at the zone-boundary point k = (0, 0.5, 0): 20.3 mₑ along a, 330 at 9° from b and 32000 normal to the ab plane, with a harmonic mean of 57. Their band comes within 0.02 eV of that edge at the zone-boundary point k = (0, 0.5, −0.5), where the gap counts as direct. Their density-of-states mass, with all bands and valleys, is 17.2 mₑ. At the edge's own wavevector, the next band of its spin lies 0.66 eV lower. Among the states within 0.1 eV of the edge, that vertical distance is no smaller.", "The gap of these bands, 1.44 eV, is well under HSE06's, 4.53, but HSE06 can overstate the gaps of such compounds, so either may be the nearer.", "The remaining notes are on the crystal's structure and ground state.", "The magnetic order is undecided, since the lowest states are too close to rank with confidence."], "on_the_method": {"known_error": "We have no test on magnets or on crystals of molecules or on bands as narrow as its electrons' and holes', whose masses depend strongly on the functional, and whose real carriers often hop as small polarons."}}, "run_times": {"this_property": ["r²SCAN+rVV10 single point with band energies, 4 runs (54 atoms, 105 k-points, spin-polarised): from 98 s (bands at 32 k-points) to 9.2 min (bands at 320 k-points) on 16 vCPUs, summing to 19 min.", "BoltzTraP2, band interpolation and Boltzmann transport (54 atoms, 4 bands, 61 irreducible k-points): 2 s on 4 vCPUs (Intel Xeon).", "Together these used 5.1 vCPU-hours."]}}